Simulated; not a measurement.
{"formula": "NaNd3GeS7", "space_group": "P6_3", "property": "surface energy and band edges", "of": {"face": "(1 0 -1 1)", "terminations": ["S (out of NdS), with S at 0.81 Å, Nd (out of NdS) at 1.28 Å and Na at 1.72 Å beneath it as cut", "S (out of NdS), with S at 0.36 Å, Nd (out of NdS) at 1.33 Å and Nd at 1.84 Å beneath it as cut"]}, "method": {"name": "r²SCAN on a slab", "program": "our DFT code"}, "notes": ["The cut isn't flat, but goes round some atoms.", "The cut breaks 15.5 Nd–S (2.88 to 3.19 Å) and 2.7 Na–S (2.75 Å) bonds per nm², for the two new faces together.", "The slab's two sides differ, so its energy and stress are their means, and any pair of numbers is in the order of the terminations.", "The slab is bare and stoichiometric. A learned potential (PET-OMat) chose its cut.", "The remaining notes are on the crystal's structure and ground state.", "Nd is calculated as trivalent, with its 4f electrons held in the core, so their moment and levels are left out. Its PAW file is pslibrary's, regenerated with an added f projector that was set by agreement with VASP.", "The gap in r²SCAN is usually too narrow, but the 4f levels that are left out, above all Pr's and Tb's, can really lie inside a wide gap, and make the real one narrower still."], "caution": "Some of these results are doubtful; see the notes after them.", "structure": {"cell": {"a": 10.282, "c": 5.846}, "sites": [["Na", "2a", 0, 0, 0], ["Nd", "6c", 0.127, 0.3603, 0.2702], ["Ge", "2b", "1/3", "2/3", 0.8542], ["S", "2b", "1/3", "2/3", 0.4806], ["S", "6c", 0.0915, 0.2576, 0.7482], ["S", "6c", 0.1075, 0.5874, 0.0082]], "relaxed_in": "r²SCAN", "starting_structure": "a calculated one from the Materials Project", "slab": {"atoms": 120, "thickness_A": 24.4, "surface_cell": {"a": 10.28, "b": 11.83, "gamma": 64.2}}}, "values": {"mean_surface_energy_J_per_m2": null, "ionisation_energy_eV": null, "electron_affinity_eV": null}, "ground_state": {"method": "r²SCAN", "program": "our DFT code", "energy_above_hull_meV_per_atom": 3, "magnetic_order_without_4f_moments": "none"}, "notes_on_the_results": {"notes": ["As cut, the slab has an electric field inside, from a polar cut or from charge that passes between its sides, and it wasn't relaxed. Another termination of this face needn't have one. Such a field tilts a slab's levels, and makes its energy depend on its thickness. So its figures are unreliable, and none is given as a value."], "on_the_method": {"known_error": "None applies, since it gives no value."}}, "run_times": {"this_property": ["The learned potential PET-OMat, first guess at the structure, which DFT may not use (24 atoms): 9 s on 4 vCPUs (AMD EPYC).", "The learned potential PET-OMat, screening and relaxations of candidate slabs, 4 runs (at most 128 atoms): from 78 s (1 face) to 7.2 min (13 faces) on 16 vCPUs (AMD EPYC), summing to 13 min.", "Our DFT code, r²SCAN relaxation in a fixed cell, 10 runs (cell with vacuum): from 25 s (48 atoms, 4 k-points, 6 steps) to 99 s (72 atoms, 9 k-points, 8 steps) on 16 vCPUs (AMD EPYC), summing to 8.1 min.", "Our DFT code, r²SCAN single point, 23 runs: from 14 s (48 atoms, 6 k-points, cell with vacuum) to 13 min (120 atoms, 30 k-points, cell with vacuum) on 16 vCPUs (AMD EPYC), summing to 45 min.", "Our DFT code, r²SCAN single point, 7 runs: from 15 s (24 atoms, 20 k-points) to 42 s (48 atoms, 4 k-points, cell with vacuum) on 4 vCPUs (AMD EPYC), summing to 3.5 min.", "Our DFT code, r²SCAN single point with band energies, 5 runs (72 atoms, cell with vacuum): from 55 s (9 k-points, bands at 6 k-points) to 2.6 min (8 k-points, bands at 18 k-points) on 16 vCPUs (AMD EPYC), summing to 9.0 min.", "Our DFT code, r²SCAN single point with band energies, 2 runs (24 atoms, bands at 1 k-point): 15 s (16 k-points) and 25 s (36 k-points) on 4 vCPUs (AMD EPYC).", "Our DFT code, HSE06 single point with band energies (24 atoms, 36 k-points, bands at 3 k-points): 3.6 min on 32 vCPUs (AMD EPYC).", "Our DFT code, HSE06 single point, 5 runs (48 atoms, cell with vacuum): from 12 min (3 k-points) to 35 min (6 k-points) on 16 vCPUs (AMD EPYC), summing to 99 min.", "Together these used 49 vCPU-hours.", "These runs were for 8 cuts of its faces together."]}}